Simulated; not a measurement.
{"series": "Wet etching of Si(OH)–O at a corner of the cube Si₈O₁₂, whose other corners bear H, with 3 further water molecules", "what_changes": "the etchant", "about": "These values are gathered from the members' own records, and the series may have further members that aren't given here. A pair of members is compared in the methods that have both. The methods disagree on it if two put it in opposite orders, each by more than any stated margin, and it's otherwise too close to tell if one is within that margin. Signs are counted likewise. A percentage is null where the mean size is within the margin. Agreement between methods doesn't show that they're right.", "quantities": [{"quantity": "the free-energy barrier at 25 °C, in kJ/mol, as the largest rise from the separate reactants, their complex or an intermediate", "methods_and_checks": ["Each cluster is a free molecule, whose name gives the bond that breaks after a dash, or as atoms 1 and 2 of its SMILES, and one step's rate isn't a film's etch rate. The functionals' values are def2-TZVPD single points by PySCF 2.15.1, in SMD water unless another continuum is named, on B3LYP-D4's structures, which a learned potential proposed, and with B3LYP-D4's vibrations. Any CCSD(T) is Psi4 1.11's DLPNO, with MP2's correction to the basis limit and ωB97M-V's solvation. The separate reactants are the cluster alone, and the etchant with its waters, each at 1 mol/L but for water, which is pure. Every method's barrier is along the path whose top is the lowest found by ωB97M-V, though it may start from a minimum beside that path, and every method's highest free energy is on that same path, which needn't be the lowest by the other methods. These calculations missed their check against measurements. ωB97M-V's barriers are 13 kJ/mol (17%) off on average for molecules in water, and order 49 of 53 clearly different pairs rightly, but its differences are about as far off as the measured ones are large. Against films' etch rates it's 27 kJ/mol (30%) off for Si, Ge and their compounds, and 44 (54%) too low for metals' oxides. It orders only 24 of 35 clear pairs of films rightly, and wrongly makes nitride faster than silica in dilute HF, and Ge slower than Si in H₂O₂.", {"for": ["OH⁻", "H₃O⁺ (hydrolysis)", "water, helped by H₃PO₄"], "about": "Water's own path also runs in such a bath, so a barrier above water's doesn't mean that this etchant slows the step."}, {"for": ["H₃O⁺ (hydrolysis)"], "about": "H₃O⁺ has to stay beside the bond, and one of its own few waters attacks, so its barrier is probably higher than in a bath. "}, {"for": ["HF with H₃O⁺"], "about": "The etchant's parts start together, and the cost of bringing them together from a dilute bath is left out."}], "members": [{"member": "water", "note": "Associative.", "ωB97M-V": 97.9, "PBE0-D3(BJ)": 97.4, "r²SCAN-D4": 86.6, "LC-ωPBE-D3(BJ)": 96.0, "ωB97M-V in C-PCM": 103.4}, {"member": "OH⁻", "note": "Associative.", "ωB97M-V": 68.0, "PBE0-D3(BJ)": 73.0, "r²SCAN-D4": 67.8, "LC-ωPBE-D3(BJ)": 71.6, "ωB97M-V in C-PCM": 64.2}, {"member": "H₃O⁺ (hydrolysis)", "note": "Associative.", "PBE0-D3(BJ)": 100.8, "r²SCAN-D4": 99.1, "ωB97M-V in C-PCM": 98.3}, {"member": "HF", "note": "Associative.", "ωB97M-V": 62.2, "PBE0-D3(BJ)": 64.3, "r²SCAN-D4": 54.8, "LC-ωPBE-D3(BJ)": 62.9, "ωB97M-V in C-PCM": 76.7}, {"member": "F⁻", "note": "Associative.", "ωB97M-V": 61.9, "PBE0-D3(BJ)": 67.7, "r²SCAN-D4": 55.4, "LC-ωPBE-D3(BJ)": 73.2, "ωB97M-V in C-PCM": 58.1}, {"member": "HF₂⁻", "note": "Associative.", "ωB97M-V": 61.6, "PBE0-D3(BJ)": 66.2, "r²SCAN-D4": 54.0, "LC-ωPBE-D3(BJ)": 69.1, "ωB97M-V in C-PCM": 59.1}, {"member": "HF with H₃O⁺", "note": "Associative. Its zero leaves out the coming together of HF and H₃O⁺ from a dilute bath, whose free energy is +21 kJ/mol by ωB97M-V at 1 mol/L, from three waters round each.", "ωB97M-V": 71.5, "PBE0-D3(BJ)": 78.2, "r²SCAN-D4": 72.7, "LC-ωPBE-D3(BJ)": 77.5, "ωB97M-V in C-PCM": 85.8}, {"member": "H₃PO₄", "note": "Associative.", "ωB97M-V": 81.2, "PBE0-D3(BJ)": 80.6, "r²SCAN-D4": 73.7, "LC-ωPBE-D3(BJ)": 75.1, "ωB97M-V in C-PCM": 83.8}, {"member": "water, helped by H₃PO₄", "note": "Associative.", "ωB97M-V": 96.0, "PBE0-D3(BJ)": 92.1, "r²SCAN-D4": 84.7, "LC-ωPBE-D3(BJ)": 91.1, "ωB97M-V in C-PCM": 95.5}]}, {"quantity": "the path's highest free energy above the separate reactants at 25 °C, in kJ/mol", "methods_and_checks": ["Each cluster is a free molecule, whose name gives the bond that breaks after a dash, or as atoms 1 and 2 of its SMILES, and one step's rate isn't a film's etch rate. The functionals' values are def2-TZVPD single points by PySCF 2.15.1, in SMD water unless another continuum is named, on B3LYP-D4's structures, which a learned potential proposed, and with B3LYP-D4's vibrations. Any CCSD(T) is Psi4 1.11's DLPNO, with MP2's correction to the basis limit and ωB97M-V's solvation. The separate reactants are the cluster alone, and the etchant with its waters, each at 1 mol/L but for water, which is pure. Every method's barrier is along the path whose top is the lowest found by ωB97M-V, though it may start from a minimum beside that path, and every method's highest free energy is on that same path, which needn't be the lowest by the other methods. These calculations missed their check against measurements. ωB97M-V's barriers are 13 kJ/mol (17%) off on average for molecules in water, and order 49 of 53 clearly different pairs rightly, but its differences are about as far off as the measured ones are large. Against films' etch rates it's 27 kJ/mol (30%) off for Si, Ge and their compounds, and 44 (54%) too low for metals' oxides. It orders only 24 of 35 clear pairs of films rightly, and wrongly makes nitride faster than silica in dilute HF, and Ge slower than Si in H₂O₂.", {"for": ["OH⁻", "H₃O⁺ (hydrolysis)", "water, helped by H₃PO₄"], "about": "Water's own path also runs in such a bath, so a barrier above water's doesn't mean that this etchant slows the step."}, {"for": ["H₃O⁺ (hydrolysis)"], "about": "H₃O⁺ has to stay beside the bond, and one of its own few waters attacks, so its barrier is probably higher than in a bath. "}, {"for": ["HF with H₃O⁺"], "about": "The etchant's parts start together, and the cost of bringing them together from a dilute bath is left out."}], "members": [{"member": "water", "ωB97M-V": 97.9, "PBE0-D3(BJ)": 97.4, "r²SCAN-D4": 86.6, "LC-ωPBE-D3(BJ)": 96.0, "ωB97M-V in C-PCM": 103.4}, {"member": "OH⁻", "ωB97M-V": 47.3, "PBE0-D3(BJ)": 52.9, "r²SCAN-D4": 44.5, "LC-ωPBE-D3(BJ)": 54.3, "ωB97M-V in C-PCM": 44.7}, {"member": "H₃O⁺ (hydrolysis)", "PBE0-D3(BJ)": 100.8, "r²SCAN-D4": 99.1, "ωB97M-V in C-PCM": 98.3}, {"member": "HF", "ωB97M-V": 62.2, "PBE0-D3(BJ)": 64.3, "r²SCAN-D4": 54.8, "LC-ωPBE-D3(BJ)": 62.9, "ωB97M-V in C-PCM": 76.7}, {"member": "F⁻", "ωB97M-V": 61.9, "PBE0-D3(BJ)": 67.7, "r²SCAN-D4": 55.4, "LC-ωPBE-D3(BJ)": 73.2, "ωB97M-V in C-PCM": 58.1}, {"member": "HF₂⁻", "ωB97M-V": 61.6, "PBE0-D3(BJ)": 66.2, "r²SCAN-D4": 54.0, "LC-ωPBE-D3(BJ)": 69.1, "ωB97M-V in C-PCM": 59.1}, {"member": "HF with H₃O⁺", "ωB97M-V": 71.5, "PBE0-D3(BJ)": 78.2, "r²SCAN-D4": 72.7, "LC-ωPBE-D3(BJ)": 77.5, "ωB97M-V in C-PCM": 85.8}, {"member": "H₃PO₄", "ωB97M-V": 81.2, "PBE0-D3(BJ)": 80.6, "r²SCAN-D4": 73.7, "LC-ωPBE-D3(BJ)": 75.1, "ωB97M-V in C-PCM": 83.8}, {"member": "water, helped by H₃PO₄", "ωB97M-V": 96.0, "PBE0-D3(BJ)": 92.1, "r²SCAN-D4": 84.7, "LC-ωPBE-D3(BJ)": 91.1, "ωB97M-V in C-PCM": 95.5}]}, {"quantity": "the free energy of the whole reaction with the neutral reagent, between separate molecules with no explicit water at 25 °C, in kJ/mol", "methods_and_checks": ["Each cluster is a free molecule, whose name gives the bond that breaks after a dash, or as atoms 1 and 2 of its SMILES, and one step's rate isn't a film's etch rate. The functionals' values are def2-TZVPD single points by PySCF 2.15.1, in SMD water unless another continuum is named, on B3LYP-D4's structures, which a learned potential proposed, and with B3LYP-D4's vibrations. Any CCSD(T) is Psi4 1.11's DLPNO, with MP2's correction to the basis limit and ωB97M-V's solvation. The separate reactants are the cluster alone, and the etchant with its waters, each at 1 mol/L but for water, which is pure.", "Against eight measured equilibria, ωB97M-V's net reactions are 28 kJ/mol (109%) too favourable for the four in which HF replaces a borate's OH, and 6 (47%) off on average for the rest.", {"for": ["HF"], "about": "Against the NBS tables (Wagman et al., J. Phys. Chem. Ref. Data 11, Suppl. 2, 1982), ωB97M-V in SMD hydrates a lone HF 14 kJ/mol (43%) too weakly, and a water 4 kJ/mol (16%) too strongly, which by itself makes the side with HF too high."}], "members": [{"member": "water", "ωB97M-V": 22.9, "PBE0-D3(BJ)": 20.4, "r²SCAN-D4": 18.2, "LC-ωPBE-D3(BJ)": 25.1, "ωB97M-V in C-PCM": 21.6}, {"member": "HF", "ωB97M-V": -8.3, "PBE0-D3(BJ)": -9.8, "r²SCAN-D4": -15.9, "LC-ωPBE-D3(BJ)": -4.6, "ωB97M-V in C-PCM": -6.9}, {"member": "H₃PO₄", "ωB97M-V": 27.2, "PBE0-D3(BJ)": 20.6, "r²SCAN-D4": 21.9, "LC-ωPBE-D3(BJ)": 24.0, "ωB97M-V in C-PCM": 28.9}], "agreement": {"margin": 4.0, "all methods": {"on_each_member's_sign": {"agree": 3, "disagree": 0}, "on_each_pair's_order": {"agree": 2, "disagree": 0, "too_close_to_tell": 1}}, "PBE0-D3(BJ) against ωB97M-V": {"on_each_member's_sign": {"agree": 3, "disagree": 0}, "on_each_pair's_order": {"agree": 2, "disagree": 0, "too_close_to_tell": 1}, "mean_difference": -3.53, "mean_absolute_difference_as_percent_of_the_mean_size": 18.2, "mean_absolute_difference_in_changes_between_members_as_percent_of_their_mean_size": 14.4}, "r²SCAN-D4 against ωB97M-V": {"on_each_member's_sign": {"agree": 3, "disagree": 0}, "on_each_pair's_order": {"agree": 2, "disagree": 0, "too_close_to_tell": 1}, "mean_difference": -5.87, "mean_absolute_difference_as_percent_of_the_mean_size": 30.1, "mean_absolute_difference_in_changes_between_members_as_percent_of_their_mean_size": 8.2}, "LC-ωPBE-D3(BJ) against ωB97M-V": {"on_each_member's_sign": {"agree": 3, "disagree": 0}, "on_each_pair's_order": {"agree": 2, "disagree": 0, "too_close_to_tell": 1}, "mean_difference": 0.9, "mean_absolute_difference_as_percent_of_the_mean_size": 15.6, "mean_absolute_difference_in_changes_between_members_as_percent_of_their_mean_size": 19.4}, "ωB97M-V in C-PCM against ωB97M-V": {"on_each_member's_sign": {"agree": 3, "disagree": 0}, "on_each_pair's_order": {"agree": 3, "disagree": 0}, "mean_difference": 0.6, "mean_absolute_difference_as_percent_of_the_mean_size": 7.5, "mean_absolute_difference_in_changes_between_members_as_percent_of_their_mean_size": 8.5}}}]}